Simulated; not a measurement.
{"formula": "Pd2SnO6", "space_group": "C2/m", "property": "refractive index and optical absorption", "method": {"name": "r²SCAN+rVV10 by independent particles, moved to HSE06's gap, without excitons, local fields, phonons or spin–orbit coupling", "program": "dft", "known_error": "In our tests on 54 crystals with direct gaps over 1.2 eV, it missed the refractive index measured below the gap by 3% on average, while Abbe numbers were about a quarter too high, and absorption near the edge was often only half the measured."}, "notes": ["Local fields would lower the index and the absorption most for light polarised perpendicular to its layers. In our tests on four layered semiconductors, that index less the one within the layers was 0.2 to 0.6 too high, so a large birefringence may be half the real one, and a small one many times too small or of the wrong sign.", "If this gap lies between the filled and the empty d levels of Pd, excitations within that shell can absorb light far below it.", "The onsets share the error of HSE06's gap. We have no test on such crystals, and in our tests on nine compounds of Pd, Pt or Ir without moments, none an oxide, fluoride or chloride, HSE06 missed the measured gap by 0.3 eV on average, either way.", "The remaining notes are on the crystal's structure and ground state.", "The gap of an oxide of Zn, Cd, In or tetravalent Sn in r²SCAN+rVV10 is often half the real one."], "structure": {"cell": {"a": 12.236, "b": 3.11, "c": 5.572, "beta": 93.13}, "sites": [["Pd", "4i", 0.3326, 0, 0.6604], ["Sn", "2a", 0, 0, 0], ["O", "4i", 0.1678, 0, 0.1101], ["O", "4i", 0.1716, 0, 0.5725], ["O", "4i", 0.4937, 0, 0.7544]], "relaxed_in": "r²SCAN+rVV10", "starting_structure": "a calculated one from the Alexandria database"}, "values": {"refractive_index_at_long_wavelengths": 2.58, "electronic_permittivity": 6.67, "refractive_index_at_589_nm": 2.76, "refractive_index_at_589_nm_by_polarisation": {"at 41° from c": 2.34, "at 44° from a": 2.9, "along b": 3.0}, "birefringence_at_long_wavelengths": 0.567, "birefringence_at_589_nm": 0.657, "abbe_number": 11, "onset_of_direct_absorption_at_1_per_μm_eV": 3.23, "onset_above_band_gap_eV": 0.37, "onset_of_direct_absorption_at_10_per_μm_eV": 3.53, "direct_absorption_at_589_nm_per_μm": 0, "efficiency_of_an_ideal_solar_cell_0.5_μm_thick_by_direct_absorption_percent": 2.2}, "ground_state": {"method": "r²SCAN+rVV10", "program": "dft", "energy_above_hull_meV_per_atom": 102, "magnetic_order": "none"}, "notes_on_the_results": {"notes": ["Every transition is moved up by 1.39 eV, which makes the least direct gap 3.21 eV, as in HSE06. The band gap in HSE06 is 2.85 eV, and without phonons nothing is absorbed between the two.", "The transition across r²SCAN+rVV10's least direct gap, at Γ, is weak: its Kane energy 2|p|²/m is 0.13 eV, as a mean over polarisations. The first transition at that point whose mean Kane energy is 1 eV or more lies 0.92 eV higher.", "Some polarisation reaches 1 per μm at 3.21 eV, and at 3.43 eV all of them do, a spread of 0.23 eV. The first polarisation lies at 19° from a and the last along b, 90° apart.", "Up to 10 eV, the mean ε₂, smoothed by 0.1 eV, has peaks of 14 at 4.7 eV, 5.5 at 7.2 eV and 1.7 at 9.6 eV.", "Sunlight (AM1.5G) offers 2.7 mA/cm² above the band gap of 2.85 eV, of which a film 500 nm thick on a mirror, with no reflection at its front, absorbs 0.9 by direct transitions. With only the radiative loss of a perfect absorber with that gap, a film's efficiency would be 2.2%. With so indirect a gap a real film also absorbs with a phonon's help, as silicon does, and could be far more efficient."]}, "run_times": {"this_property": ["HSE06 single point with band energies (9 atoms, 80 k-points, bands at 3 k-points): 11 s on 16 vCPUs (AMD EPYC).", "r²SCAN+rVV10 single point with independent-particle optics (9 atoms, 162 k-points, 78 bands, k·p interpolation between the k-points): 53 s on 4 vCPUs (AMD EPYC).", "r²SCAN+rVV10 single point with independent-particle optics (9 atoms, 162 k-points, 1 k-point for the optics, 23 empty bands): 21 s on 4 vCPUs (AMD EPYC).", "Together these used 7.9 vCPU-minutes."]}}